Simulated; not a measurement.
{"formula": "LaCuTa2O7Cl", "space_group": "P4/mmm", "property": "relaxed structure and formation energy", "method": {"name": "r²SCAN", "program": "dft", "known_error": "On oxides and halides in our tests, it missed measured formation enthalpies by 0.07 eV per atom and volumes by 1% on average. Its competing phases and elements may have used any of our builds. Put on one zero, their energies agreed within 0.13 meV per atom in nine of ten, but about one magnetic run in fifty ended in another state."}, "notes": ["A learned potential took the relaxation's first steps, and DFT finished it. No distortion of lower symmetry was looked for, except any that an order of spins or orbitals brings, so the crystal may be unstable against one.", "The values with spin–orbit coupling rest on a further run, with no atom moved and the spins started along c. All the others leave it out.", "The hull is built from a list of measured and predicted phases of these elements, in the same method. Most of those were relaxed by a learned potential and then loosely by DFT, which in a few left the potential's cell as it was.", "In our tests the cohesive energies of 22 transition metals missed by 0.4 eV per atom on average, and a compound carries its elements' errors in proportion.", "A label such as O1 counts that element's sites, in the structure's order.", "Our list of phases has no other structure of this formula, so none was compared.", "Its gap is called direct or indirect in the zone of the magnetic cell, which is twice as large as the crystal's primitive cell and folds its bands.", "r²SCAN can choose the wrong magnetic order, or give one to a crystal that really has none."], "caution": "Some of these results are doubtful; see the notes after them.", "structure": {"cell": {"a": 3.868, "c": 11.735}, "sites": [["La", "1a", 0, 0, 0], ["Cu", "1d", 0.5, 0.5, 0.5], ["Ta", "2h", 0.5, 0.5, 0.1931], ["O", "1c", 0.5, 0.5, 0], ["O", "2h", 0.5, 0.5, 0.3449], ["O", "4i", 0, 0.5, 0.1559], ["Cl", "1b", 0, 0, 0.5]], "relaxed_in": "r²SCAN", "before_relaxation": {"source": "a calculated one from the Materials Project", "space_group": "P4/mmm", "cell": {"a": 3.915, "c": 11.763}, "sites": [["La", "1a", 0, 0, 0], ["Cu", "1d", 0.5, 0.5, 0.5], ["Ta", "2h", 0.5, 0.5, 0.1907], ["O", "1c", 0.5, 0.5, 0], ["O", "2h", 0.5, 0.5, 0.3437], ["O", "4i", 0, 0.5, 0.1543], ["Cl", "1b", 0, 0, 0.5]]}}, "values": {"formation_energy_eV_per_atom": -2.781, "energy_above_hull_meV_per_atom": 56, "cohesive_energy_eV_per_atom": 6.52, "band_gap_eV": 0.87, "gap_is_direct": false, "least_direct_gap_eV": 0.92, "density_g_per_cm3": 6.73, "volume_Å3_per_atom": 14.63, "magnetic_order": "antiferromagnetic", "kind_of_order_is_decided_in_this_method": true, "net_moment_μB_per_formula_unit": 0.0, "formation_energy_with_spin_orbit_eV_per_atom": -2.779, "band_gap_with_spin_orbit_eV": 0.87, "dimensions_of_bonding": 3, "is_polar": false, "nearest_neighbours_Å": {"Ta–O": 1.78, "Cu–O": 1.82, "La–O": 2.66, "Cu–Cl": 2.74}, "neighbours": {"La": "12 O (8 at 2.66 and 4 at 2.74 Å) [LaO₁₂ cuboctahedron]", "Cu": "2 O at 1.82 Å (180° apart) and 4 Cl at 2.74 Å [CuO₂Cl₄ octahedron, uneven bonds]", "Ta": "6 O (1 at 1.78, 4 at 1.98 and 1 at 2.27 Å) [TaO₆ octahedron, uneven bonds, angles 77 to 103°]", "O1": "2 Ta at 2.27 Å (180° apart) and 4 La at 2.74 Å", "O2": "1 Ta at 1.78 Å and 1 Cu at 1.82 Å (Ta–O–Cu 180°)", "O3": "2 Ta at 1.98 Å (155° apart) and 2 La at 2.66 Å", "Cl": "4 Cu at 2.74 Å"}, "shortest_distances_of_other_pairs_Å": {"La–Ta": 3.55, "Cu–Ta": 3.6, "La–La": 3.87, "Cu–Cu": 3.87, "Ta–Ta": 3.87}, "lowest_mixture_of_other_formulas": [{"formula": "LaTa3O9", "space_group": "P2_1/m", "share_of_atoms": 0.542, "formation_energy_eV_per_atom": -3.315, "structure_is_by_analogy": true}, {"formula": "La2Ta2O7Cl2", "space_group": "C2/m", "share_of_atoms": 0.271, "formation_energy_eV_per_atom": -3.315, "structure_is_by_analogy": true}, {"formula": "CuO", "space_group": "C2/c", "share_of_atoms": 0.125, "formation_energy_eV_per_atom": -0.771, "structure_is_from": "the Materials Project"}, {"formula": "CuCl2", "space_group": "C2/m", "share_of_atoms": 0.062, "formation_energy_eV_per_atom": -0.755, "structure_is_from": "the Materials Project"}], "energy_above_that_mixture_meV_per_atom": 56}, "notes_on_the_results": {"notes": ["Through its 12 O, La shares faces with 4 La and 8 Ta, and corners with 4 La. Through its 2 O and 4 Cl, Cu shares edges with 4 Cu, and corners with 4 Cu (Cu–Cl–Cu 180°) and 2 Ta. Through its 6 O, Ta shares faces with 4 La, and corners with 1 Cu and 5 Ta (Ta–O–Ta 155 to 180°).", "The formation energy is relative to double hcp La, fcc Cu, bcc Ta, O₂ molecules and Cl₂ molecules.", "The relaxed crystal is itself among the listed phases, one from the Materials Project, and the Materials Project or the COD lists a sample in its space group.", "Without a U, the gap in r²SCAN of a compound with moments on an open d shell can be several times too narrow."]}, "run_times": {"relaxation_and_ground_state": ["r²SCAN single point, 10 runs: from 9 s (12 atoms, 50 k-points, spin-polarised) to 28 s (24 atoms, 72 k-points, spin-polarised, light settings) on 4 vCPUs (AMD EPYC), summing to 3.3 min.", "r²SCAN single point, 5 runs (spin-polarised): from 12 s (24 atoms, 72 k-points, light settings) to 33 s (24 atoms, 400 k-points) on 16 vCPUs (AMD EPYC), summing to 87 s.", "r²SCAN relaxation, 2 runs (spin-polarised, 5 steps): 18 s (12 atoms, 256 k-points) and 37 s (24 atoms, 400 k-points) on 16 vCPUs (AMD EPYC).", "r²SCAN single point with band energies, 4 runs (24 atoms, spin-polarised): from 12 s (40 k-points, bands at 11 k-points) to 54 s (400 k-points, bands at 84 k-points) on 16 vCPUs (AMD EPYC), summing to 2.5 min.", "r²SCAN+SOC single point with band energies (24 atoms, 40 k-points, bands at 11 k-points): 37 s on 16 vCPUs (AMD EPYC).", "Together these used 1.7 vCPU-hours."]}}